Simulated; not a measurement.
{"formula": "Ca2ZnMoO6", "space_group": "R3", "property": "spin–orbit splittings at the band edges", "method": {"name": "r²SCAN with spin–orbit coupling", "program": "dft", "known_error": "In our tests on 11 semiconductors with no atom heavier than tellurium, r²SCAN's split-off energies were typically 5% under the measured ones (in Carrier and Wei, arXiv:cond-mat/0403409), while its gaps are usually too narrow, and its spin splittings have had only one test against measurement (Sakano et al., arXiv:1205.3005)."}, "notes": ["The bands, and so the gap, were made self-consistent with spin–orbit coupling, with no atom moved.", "Coordinates of k are in the reciprocal axes of the conventional cell.", "The remaining notes are on the crystal's structure and ground state.", "The gap in r²SCAN is typically 20 to 30% too narrow, by our tests."], "structure": {"cell": {"a": 5.5, "c": 13.538}, "sites": [["Ca", "3a", 0, 0, 0], ["Ca", "3a", 0, 0, 0.4985], ["Zn", "3a", 0, 0, 0.7377], ["Mo", "3a", 0, 0, 0.2305], ["O", "9b", 0.0098, 0.4242, 0.9681], ["O", "9b", 0.0926, 0.7329, 0.8063]], "relaxed_in": "r²SCAN", "starting_structure": "a calculated one from the Alexandria database"}, "values": {"r²SCAN_gap_without_the_coupling_eV": 2.8, "r²SCAN_gap_with_the_coupling_eV": 2.78, "valence_top_at": "zone-boundary point k = (0.5, 0, 0.5)", "conduction_bottom_at": "near k = (0.02, 0.48, 1.04)", "valence_spin_splitting_meV": 0, "valence_spin_splitting_coefficient_α_eV_Å": "under 0.05", "conduction_spin_splitting_meV": 6, "conduction_spin_splitting_coefficient_α_eV_Å": 0.11}, "ground_state": {"method": "r²SCAN", "program": "dft", "energy_above_hull_meV_per_atom": 56, "magnetic_order": "none"}, "notes_on_the_results": {"notes": ["Without the coupling, neither edge is a threefold level that lies clear of the other bands, so no split-off energy is given.", "Spins at the valence edge: the band's two branches lie within 1 meV of each other. Near the zone-boundary point k = (0.5, 0, 0.5) they have no splitting that is linear in k, or one with a coefficient under 0.05 eV Å. The fit gives about 0.028, which is too small to be resolved here.", "Spins at the conduction edge: the band's two branches lie 6.3 meV apart. The edge lies 0.034 Å⁻¹ from the zone-boundary point k = (0, 0.5, 1), where time reversal makes them meet, and 1.4 meV lower than the band there. Near that point they part by 2αk, with a linear coefficient α of 0.11 eV Å roughly along [0 2 −1] and next to nothing across it. The spins keep mostly to one axis, roughly along [1 3 −1]. Their component along it makes up 98% of their squared length, with each direction of k weighted by its splitting squared. The points that are equivalent to it, or nearly, have other axes, and over them all the share is 47%. Rashba's pattern makes up 1% of the spins' squared length, with the same weights."]}, "run_times": {"this_property": ["r²SCAN+SOC single point with band energies (10 atoms, 4×4×4 k-mesh, with a search for the band edges over many further k-points): 11 s on 16 vCPUs (AMD EPYC)."]}}